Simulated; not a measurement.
{"formula": "Sc2Pt2GaGe3", "space_group": "Cm", "property": "plasma frequency and Fermi velocity", "method": {"name": "r²SCAN", "program": "The DFT code and BoltzTraP2 26.3.1", "known_error": "In our tests on 28 metals, its plasma frequencies missed the measured ones by 13% in the median and were mostly too high, most of all in the magnets Fe and FeSn, at 1.7 and 2.6 times the measured."}, "notes": ["BoltzTraP2 interpolated the bands from 1148 irreducible k-points. The sums over the Fermi surface are at 300 K, without spin–orbit coupling. The plasma frequency is Drude's, unscreened. All electrons are taken to have one mean free path λ, which isn't calculated. Correlations that make electrons heavier are left out."], "caution": "The crystal's structure or ground state is in some doubt; see the notes after the results.", "structure": {"cell": {"a": 10.478, "b": 4.094, "c": 6.533, "beta": 96.5}, "sites": [["Sc", "2a", 0, 0, 0], ["Sc", "2a", 0.1864, 0, 0.5101], ["Pt", "2a", 0.2638, 0, 0.0223], ["Pt", "2a", 0.9099, 0, 0.5187], ["Ga", "2a", 0.4665, 0, 0.3012], ["Ge", "2a", 0.5091, 0, 0.7091], ["Ge", "2a", 0.7194, 0, 0.2283], ["Ge", "2a", 0.7516, 0, 0.7939]], "relaxed_in": "r²SCAN", "starting_structure": "a calculated one from the Open Quantum Materials Database"}, "values": {"plasma_frequency_eV": 3.31, "rms_fermi_velocity_1e5_m_per_s": 5.74, "resistivity_times_mean_free_path_1e-16_ohm_m2": 27.4, "lowest_plasma_frequency_eV": 2.43, "highest_plasma_frequency_eV": 4.08, "resistivity_times_mean_free_path_along_best_axis_1e-16_ohm_m2": 18.2, "resistivity_times_mean_free_path_along_worst_axis_1e-16_ohm_m2": 48.9}, "ground_state": {"method": "r²SCAN", "program": "dft", "energy_above_hull_meV_per_atom": 90, "magnetic_order": "none"}, "notes_on_the_results": {"notes": ["The plasma frequency is 4.08 eV along b, 3.20 at 13° from [10−1] and 2.43 at 14° from [101], with a root mean square of 3.31. On their own k-mesh, these sums have 0.22 states per eV and atom at the Fermi level.", "The resistivity times λ is 18.2 × 10⁻¹⁶ Ω m² along b, 29.5 at 15° from [10−1] and 48.9 at 11° from [101], with a harmonic mean of 27.4.", "The remaining notes are on the crystal's structure and ground state.", "The crystal's relaxation moved far from the starting structure."]}, "run_times": {"this_property": ["r²SCAN single point with band energies, 5 runs (8 atoms, 300 k-points): from 14 s (bands at 164 k-points) to 33 s (bands at 1,148 k-points) on 16 vCPUs (AMD EPYC), summing to 1.8 min.", "BoltzTraP2, band interpolation and Boltzmann transport, 3 runs (8 atoms): from 3 s (4 bands, 164 irreducible k-points) to 9 s (5 bands, 1,148 irreducible k-points) on 4 vCPUs (AMD EPYC), summing to 16 s.", "Together these used 29 vCPU-minutes."]}}